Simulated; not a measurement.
{"formula": "LaNiAs", "space_group": "I4_1md", "property": "optical response and colour of a metal", "method": {"name": "r²SCAN", "program": "dft", "known_error": "In our tests on 21 metals, its reflectance near 633 nm missed the measured one by 4 percentage points in the median, but by 19 to 28 in copper, TiN and AuAl₂, and in an earlier test by 38 in VN."}, "notes": ["The spectrum is that of independent particles, without local fields or spin–orbit coupling. The free electrons' damping isn't calculated, but taken as 0.1 eV. The transitions between bands are smeared by 0.1 eV, and their lifetimes, which would smooth peaks and dips, are left out.", "A reflectance is a flat surface's at normal incidence, and the colour is that of its mirror reflection in daylight. They and ε are means over polarisations. The film is free-standing and has that mean ε, and the sunlight is AM1.5G. The sphere is far smaller than the wavelength, and a value for a range is a mean over photon energy. The dip is the lowest clear local minimum from 390 to 750 nm, and its place is only rough.", "r²SCAN misplaces the f levels of La, so the transitions from or to them are unreliable.", "The lowest plasmon is taken as the first energy at which ε₁ rises through zero with an ε₂ under 2, or under 5 if that zero is sharp. The strongest peak of energy loss can lie far higher. Over 8 eV ε₁ often grazes zero, so the plasmon can be many eV wide, and another zero could have counted. Its energy hasn't been tested against measurement."], "caution": "The crystal's structure or ground state is in some doubt; see the notes after the results.", "structure": {"cell": {"a": 4.145, "c": 14.349}, "sites": [["La", "4a", 0, 0, 0], ["Ni", "4a", 0, 0, 0.4134], ["As", "4a", 0, 0, 0.582]], "relaxed_in": "r²SCAN", "starting_structure": "a calculated one from the Alexandria database"}, "values": {"unscreened_plasma_energy_of_free_electrons_eV": 1.87, "least_unscreened_plasma_energy_over_polarisations_eV": 1.46, "polarisation_of_plasmon_and_onset": "across c", "lowest_plasmon_eV": 14.02, "interband_onset_eV": null, "reflectance_percent": {"450 nm": 36, "550 nm": 43, "633 nm": 47, "650 nm": 48}, "permittivity_at_633_nm": {"ε1": 2.9, "ε2": 15}, "dip_in_reflectance": {"wavelength_nm": 410, "reflectance_percent": 33}, "interband_ε2": {"0.5 eV": 13, "0.75 eV": 15, "1 eV": 29, "1.25 eV": 24, "1.5 eV": 18, "2 eV": 15, "3 eV": 8.2, "5 eV": 8.6}, "colour_CIELAB": {"L*": 72, "a*": 0, "b*": 8, "C*": 8}, "sunlight_absorbed_by_an_opaque_piece_percent": 54, "daylight_through_a_10_nm_film_percent": 33, "width_of_hyperbolic_range_eV": 0.0, "absorption_of_a_small_sphere_in_water_um2_per_um3": {"400 to 700 nm": 17, "700 to 1350 nm": 5.1}, "mean_interband_ε2_from_800_to_2500_nm": 20}, "ground_state": {"method": "r²SCAN", "program": "dft", "energy_above_hull_meV_per_atom": 58, "magnetic_order": "none"}, "notes_on_the_results": {"notes": ["The free electrons' plasma energy is 1.87 eV (2.0 across c and 1.5 along c). The plasmon is given for light polarised across c, where the crystal conducts best. That polarisation's ε₁ first rises through zero at 0.38 eV, but with an ε₂ of 20 that is too damped to count as a plasmon. The lowest zero that is sharp, or has little loss, is the plasmon at 14.02 eV.", "Up to 8 eV, the mean ε₂ of the transitions between bands has local peaks of 30 at 1.1 eV, 11 at 5.4 eV and 10 at 7.0 eV. For light polarised across c, the ε₂ of the transitions between bands is already over 1 at 0.3 eV, the lowest energy that is looked at, so no onset is given. A clear window, in which it stays under 1 just above the plasmon, is looked for only where the plasmon lies under 5 eV.", "The absorption of a small sphere of it in water has no strong, clear peak between 0.5 and 5 eV, but rises to 43 μm² per μm³ by 5 eV. The sphere's plasmon needs ε₁ near −3.5 and a small ε₂.", "From 5.47 eV to 5.95 eV, ε₁ is negative for one polarisation and positive for another, and that is the widest of several such stretches. But to count as hyperbolic it has to be larger in size than ε₂ in both, and no such range is 0.05 eV wide. Within that stretch it comes nearest at 5.49 eV, where ε is 0.50 + 8.7i across c and −0.84 + 15i along c.", "The remaining notes are on the crystal's structure and ground state.", "Another structure of this formula, one built by analogy with a form of LaPdAs, in space group P6_3/mmc, lies 11 meV per atom below the crystal."]}, "run_times": {"this_property": ["r²SCAN single point with independent-particle optics (6 atoms, 512 k-points, 115 bands, k·p interpolation between the k-points): 89 s on 4 vCPUs (AMD EPYC)."]}}